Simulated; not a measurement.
{"formula": "Zn4Si2O7(OH)2·H2O", "space_group": "Imm2", "property": "relaxed structure and ground state", "method": {"name": "r²SCAN+rVV10", "program": "dft", "in_general": "The crystal is relaxed with density functional theory in a plane-wave PAW code, using r²SCAN+rVV10, with spin. That is r²SCAN, a meta-GGA functional, with the nonlocal rVV10 term for dispersion forces. DFT starts from a learned potential's guess (PET-MAD or PET-OMat) where that lies near the starting structure, and from the starting structure too where the guess goes far. A few collinear magnetic orders are tried wherever a moment survives, and the relaxation keeps the starting symmetry unless such an order lowers it. All this is at 0 K, for perfectly ordered crystals, without zero-point energy, spin–orbit coupling or a Hubbard U."}, "notes": ["Its formula, as written here, counts as 2 formula units."], "structure": {"cell": {"a": 8.387, "b": 10.699, "c": 5.062}, "sites": [["Zn", "8e", 0.2038, 0.1614, 0], ["H", "4c", 0.38, 0, 0.1769], ["H", "4c", 0.4107, 0, 0.6496], ["Si", "4d", 0, 0.1462, 0.5072], ["O", "2a", 0, 0, 0.5986], ["O", "2b", 0, 0.5, 0.0273], ["O", "4c", 0.3071, 0, 0.0284], ["O", "4d", 0, 0.1633, 0.1895], ["O", "8e", 0.1608, 0.2058, 0.6337]], "relaxed_in": "r²SCAN+rVV10", "starting_structure": "a measured one from the Crystallography Open Database", "before_relaxation": {"space_group": "Imm2", "cell": {"a": 8.367, "b": 10.73, "c": 5.115}, "sites": [["Zn", "8e", 0.2047, 0.1613, 0], ["H", "4c", 0.374, 0, 0.1904], ["H", "4c", 0.4256, 0, 0.6432], ["Si", "4d", 0, 0.1465, 0.5076], ["O", "2a", 0, 0, 0.5912], ["O", "2b", 0, 0.5, 0.0195], ["O", "4c", 0.305, 0, 0.041], ["O", "4d", 0, 0.1669, 0.1938], ["O", "8e", 0.1602, 0.2055, 0.6362]]}}, "values": {"volume_Å3_per_atom": 11.36, "density_g_per_cm3": 3.52, "formation_energy_eV_per_atom": -1.905, "cohesive_energy_eV_per_atom": 4.62, "band_gap_eV": 3.78, "least_direct_gap_eV": 3.97, "magnetic_order": "none"}, "measured": ["Measured at an unlisted temperature: a = 8.367 Å, b = 10.730 Å and c = 5.115 Å (Zeitschrift für Kristallographie, 1977; COD 9008269). The relaxed volume is 1.1% smaller. In the measured cell, the relaxed fractional coordinates put every atom but H within 0.06 Å of its measured place, and every H within 0.14 Å. A measured place of H is often rough, above all where it was found with X-rays, which hardly see H and put it too near the atom that it is bonded to."], "notes_on_the_results": {"notes": ["Relaxed Zn₄Si₂O₇(OH)₂·H₂O (its formula unit is taken as Zn₂H₂SiO₅): space group Imm2, 20 atoms in the primitive cell, 11.36 Å³ per atom, 3.52 g/cm³", "Neighbours: Zn has 4 O (2 at 1.94, 1 at 1.95 and 1 at 1.96 Å) [ZnO₄ tetrahedron, angles 105 to 112°]. H1 and H2 have 1 O at 0.97 Å, and face 1 O at 2.04 to 2.10 Å (O–H···O 154 to 170°). Si has 4 O (3 at 1.62 and 1 at 1.63 Å) [SiO₄ tetrahedron, angles 105 to 113°]. O1 has 2 Si at 1.63 Å (147° apart). O2 has 2 H at 0.97 Å (101° apart). O3 has 1 H at 0.97 Å and 2 Zn at 1.94 Å (Zn–O–Zn 126°). O4 and O5 have 1 Si at 1.62 Å and 2 Zn at 1.94 to 1.96 Å. The shortest Zn–Si distance is 3.03 Å, Si–Si 3.13 Å and Zn–Zn 3.26 Å.", "Formation energy: −1.905 eV per atom, from hcp Zn (space group P6_3/mmc), H₂ molecules, Si (space group Fd-3m) and O₂ molecules.", "Magnetism: no moments survive from a start with parallel spins.", "Band gap (r²SCAN+rVV10): 3.78 eV, indirect, from a point near k = (0, 0.85, 0.4) to Γ. The least direct gap is 3.97 eV, at Γ. Here k is in the reciprocal axes of the conventional cell."]}, "run_times": {"this_calculation": ["r²SCAN+rVV10 single point (20 atoms, 45 k-points, spin-polarised): 45 s on 4 vCPUs (AMD EPYC).", "r²SCAN+rVV10 relaxation, 2 runs (20 atoms): 27 s (192 k-points, 2 steps) and 60 s (45 k-points, 9 steps) on 16 vCPUs (Intel Xeon).", "r²SCAN+rVV10 single point with band energies, 2 runs (20 atoms, 45 k-points): 8 s (bands at 24 k-points) and 10 s (bands at 55 k-points) on 16 vCPUs (AMD EPYC).", "r²SCAN+rVV10 single point with band energies (20 atoms, 45 k-points, bands at 15 k-points): 20 s on 4 vCPUs (AMD EPYC).", "Together these used 32 vCPU-minutes."]}}